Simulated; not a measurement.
{"step": "Al(CH3)BrCl* → Al(CH3)Cl* + Br*", "face": "D0₂₃-ZrAl₃(110)", "about": "Part of a network of reactions for the thermal atomic layer deposition of ZrAl3 on itself. The slab was cut from the crystal at rev-vdW-DF2's lattice (a = 4.007, c = 17.296 Å), and is 8.6 Å thick, with its lowest 57% of atoms held and Al outermost. In rev-vdW-DF2 it had the lowest surface energy of 26 endings of 5 low-index faces that aren't polar, each in its smallest cell, at chemical potentials midway between those of the film's equilibria with its two neighbouring solids. In rev-vdW-DF2's tests of this slab with Cl, CO and an adatom, a finer k-mesh than the energies' moved an energy of adsorption by up to 0.03 eV (1.9%), a wider cell (where the site was the same) by 0.01 eV (0.7%), and more held layers by 0.05 eV (3.6%), where the percentages are of those energies' mean size. The film is taken to be this form of the crystal, though it may grow in another, or be amorphous.", "method": "Plane-wave PAW DFT in our DFT code. rev-vdW-DF2 made the structures and vibrations, from starts that learned potentials proposed, and r²SCAN+rVV10, optB88-vdW and RPBE are single points on those structures. optB88-vdW is close kin to rev-vdW-DF2, so their agreement shows little, and RPBE has no dispersion, so it binds large fragments too weakly. A star marks what is adsorbed. Each fragment is alone in its cell on a clean face, where a film that grows is crowded and rough. Energies are electronic, with no zero-point energy unless they say so. The slab is Al66Zr18, with its lowest 48 atoms held, in a cell of 1.47 nm² by 25 Å, with a dipole correction. Its k-mesh is 2×2 shifted for structures and 3×3 shifted for energies, which are extrapolated from a Gaussian smearing of 0.2 eV. Each energy had a search for lower electronic states. rev-vdW-DF2's also tested for a magnet, and the other methods have spin only where it found one. Wavenumbers are with the slab held still, so by the reduced mass the stretch of a bond to one of its atoms is too low, by up to about half where that atom is much the lighter. Reactants and products are each at their lowest found, and apart, from runs that aren't among those timed here. Free molecules and solids were relaxed in rev-vdW-DF2 too, in cells and meshes of their own, and each method has one cutoff for them and the slab. Atoms count as bonded within 1.22 times the sum of their covalent radii plus 0.1 Å, and hollows of different stacking aren't told apart.", "search": "The learned potential PET-MAD began 18 scans and 40 guesses with the bonds half made, and refined the lowest, which it also tried at 24 other places. Another learned potential climbed from 32 copies of the lowest tops. DFT tried 3 of the lowest paths, and a lower one may exist. Moves between sites and conformers are taken to be faster than the step. One calculator jumped between all these structures, which is the likely cause of any warning on its trajectory's energy.", "known_errors": ["Against 15 barriers of small molecules on Ru, Rh, Ir and NiAl, derived from measurements (three are those of functionals that match molecular beams, one of them RPBE), the mean absolute error was 0.41 eV (46% of the mean size) in rev-vdW-DF2, 0.50 (55%) in r²SCAN+rVV10, 0.35 (39%) in optB88-vdW and 0.16 (18%) in RPBE. On average rev-vdW-DF2 put the 7 from the gas 0.56 eV (77%) too low, the 5 splittings on the surface 0.29 eV (31%) too low and the 3 recombinations 0.28 eV (22%) too high. In rev-vdW-DF2, 29 differences between them of over 0.2 eV (0.87 on average) were 58% off, and 86% had the right sign. So rev-vdW-DF2 missed our pass mark (0.2 eV and 25%, with differences under 50% off and 85% right in sign). RPBE met it. Trends between faces are barely tested. No measured case had a halogen, a precursor or a large ligand, or was on Mo or a silicide.", "In all 26 whole reactions that were checked against tabulated enthalpies (of metal halides, carbonyls and RuO₄), all four methods put the way from the gaseous precursor to the film too far uphill, by a mean 1.6 to 1.9 eV a molecule (47% to 57% of the mean size). Their spread doesn't show this error, and how it's shared among the steps is unknown.", "A random 162 steps were searched again on PET-MAD alone, about three times as hard and from another seed. In rev-vdW-DF2 its top was over 0.1 eV lower (about 14% of a typical barrier) in 24, and that much higher in 11. Only 10 of the lower ones were converged saddles that lead to the products, and those were at most 0.5 eV lower.", "As a test of the program alone, VASP made r²SCAN+rVV10 single points on the same structures for 1099 steps of smaller fragments without spin. Its barriers differed from our DFT code's by a mean 0.004 eV (0.6% of their mean size), and by at most 0.03."], "outcome": "The top is a saddle that was converged on DFT's forces, with a negative curvature along its mode. DFT relaxations from its two sides gave the structures before and after it. Those could stop at 0.05 eV/Å, so either may be a shelf and no true minimum.", "top_above_the_reactants_eV": {"rev-vdW-DF2": 0.05, "r²SCAN+rVV10": 0.07, "optB88-vdW": 0.06, "RPBE": 0.05, "range": "0.02 eV, of values near zero (0.02 eV without RPBE)"}, "top_above_the_free_molecule_eV": {"rev-vdW-DF2": -1.94, "r²SCAN+rVV10": -2.02, "optB88-vdW": -1.91, "RPBE": -1.09, "range": "0.93 eV, 53% of their mean size (0.11 eV without RPBE)", "signs": "agree"}, "reaction_energy_eV": {"rev-vdW-DF2": -0.06, "r²SCAN+rVV10": -0.05, "optB88-vdW": -0.03, "RPBE": -0.13, "range": "0.10 eV, of values near zero (0.03 eV without RPBE)", "signs": "too near zero to tell"}, "rates": {"about": "By transition-state theory, at kT/h over the highest in free energy of the top and the two sides, with no tunnelling, diffusion or count of equivalent paths. Where two fragments meet, a constant is per site, and is to be multiplied by both coverages. The adsorbate's atoms vibrate harmonically on a rigid slab, with imaginary modes and those under 50 cm⁻¹ raised to that, which understates the entropy of what is loosely bound.", "°C": [200, 300, 400], "forward": {"rev-vdW-DF2_zero_point_change_to_the_top_eV": -0.01, "rev-vdW-DF2_prefactor_over_the_top_at_300_°C_per_s": "2.7e+12", "log10_rate_constant_per_s": {"rev-vdW-DF2": [12.0, 12.1, 12.1], "r²SCAN+rVV10": [11.7, 11.9, 12.0], "optB88-vdW": [11.8, 12.0, 12.0], "RPBE": [11.9, 12.0, 12.1], "range": [0.3, 0.2, 0.1], "range_without_RPBE": [0.3, 0.2, 0.1]}}, "backward": {"rev-vdW-DF2_zero_point_change_to_the_top_eV": 0.0, "rev-vdW-DF2_prefactor_over_the_top_at_300_°C_per_s": "1.5e+12", "log10_rate_constant_per_s": {"rev-vdW-DF2": [11.1, 11.3, 11.4], "r²SCAN+rVV10": [10.9, 11.1, 11.3], "optB88-vdW": [11.3, 11.4, 11.5], "RPBE": [10.2, 10.6, 10.8], "range": [1.1, 0.8, 0.7], "range_without_RPBE": [0.4, 0.3, 0.2]}}, "from_the_gas": {"about": "Of an ideal gas that is trapped at every collision, and then either leaves or takes this step, on 15 sites a nm².", "collisions_per_site_and_s_at_10_Pa": [6400.0, 5800.0, 5400.0], "log10_chance_per_collision": {"rev-vdW-DF2": [0.0, 0.0, 0.0], "r²SCAN+rVV10": [0.0, 0.0, 0.0], "optB88-vdW": [0.0, 0.0, 0.0], "RPBE": [0.0, 0.0, 0.0], "range": [0.0, 0.0, 0.0], "range_without_RPBE": [0.0, 0.0, 0.0]}}}, "in_rev-vdW-DF2": {"apart": {"Al(CH3)BrCl*": "Al to 4 Al and 1 Zr; Br to 1 Al; Cl to 1 Al", "Al(CH3)Cl*": "Al to 4 Al and 1 Zr; Cl to 1 Al", "Br*": "Br to 2 Al"}, "along_the_path": {"before": {"eV_against_the_top_on_the_structures_mesh": -0.04, "parting_Al1–Br2_Å": 2.64, "bonded": "Al to 4 Al and 1 Zr; Br to 1 Al; Cl to 1 Al"}, "top": {"eV_against_the_top_on_the_structures_mesh": 0.0, "parting_Al1–Br2_Å": 3.06, "bonded": "Al to 4 Al and 1 Zr; Br to 1 Al; Cl to 1 Al"}, "after": {"eV_against_the_top_on_the_structures_mesh": -0.12, "parting_Al1–Br2_Å": 3.85, "bonded": "Al to 4 Al and 1 Zr; Br to 2 Al; Cl to 1 Al"}}, "at_the_top": {"bonds_to_the_slab_Å": {"Al1–Zr(s)": [2.84], "Al1–Al(s)": [2.95, 3.0, 3.05, 3.07], "Br2–Al(s)": [2.44], "Cl7–Al(s)": [2.37]}, "own_bonds_Å": {"Al1–C3": 1.97, "C3–H4": 1.1, "C3–H5": 1.1, "C3–H6": 1.1, "Al1–Cl7": 2.36}, "bader_charge_e": -1.19, "bader_charges_e": {"Al1": 1.18, "Br2": -0.77, "C3": -0.71, "H4": -0.0, "H5": 0.01, "H6": -0.01, "Cl7": -0.88}, "work_function_eV": {"clean": 4.21, "with_it": 4.51}, "d_band_centre_of_the_bonded_atoms_when_clean_eV": 1.24, "largest_move_of_a_slab_atom_Å": 0.15, "wavenumbers_cm-1": "43i 41 54 64 88 98 124 144 162 176 212 296 605 633 650 1171 1387 1392 2922 2993 3011", "structure_Å": "Al1 0.00 0.00 1.37; Br2 2.90 0.12 2.36; C3 -0.54 -1.08 2.93; H4 0.14 -1.94 3.09; H5 -0.54 -0.48 3.85; H6 -1.56 -1.48 2.79; Cl7 -0.29 2.21 2.16; Zr(s) 0.12 -0.13 -1.46; Al(s) 2.56 -0.64 0.07; Al(s) 0.63 -2.66 -0.04; Al(s) -2.50 0.40 -0.33; Al(s) -0.45 2.52 -0.18"}}, "notes": ["No barrier was sought between the gas and its adsorbed state."], "run_times": ["a search for a fragment's poses with the learned potential PET-MAD (91 atoms): 577 s on 16 vCPUs (AMD EPYC).", "a search for a step's saddles with the learned potential PET-MAD (91 atoms): 579 s on 16 vCPUs (AMD EPYC).", "rev-vdW-DF2 search for a saddle and its ends in our DFT code, with the learned potential PET-MAD choosing the steps (91 atoms): 406 s on 16 vCPUs (AMD EPYC).", "rev-vdW-DF2 relaxation of a slab in our DFT code (84 atoms): 34 s on 16 vCPUs (Intel Xeon).", "rev-vdW-DF2 single point on a slab in our DFT code, with a search for lower electronic states, 3 runs (84 to 91 atoms): 63 to 483 s each on 16 vCPUs (AMD EPYC, Intel Xeon).", "r²SCAN+rVV10 single point on a slab in our DFT code, with a search for lower electronic states, 2 runs (84 to 91 atoms): 99 to 130 s each on 16 vCPUs (AMD EPYC).", "optB88-vdW single point on a slab in our DFT code, with a search for lower electronic states, 2 runs (84 to 91 atoms): 56 to 148 s each on 16 vCPUs (AMD EPYC, Intel Xeon).", "RPBE single point on a slab in our DFT code, with a search for lower electronic states, 2 runs (84 to 91 atoms): 30 to 31 s each on 16 vCPUs (AMD EPYC).", "searches for saddles and their ends with a learned potential, and not DFT (91 atoms): 23 s on one shared H100.", "rev-vdW-DF2 force constants of an adsorbate by finite differences in our DFT code, 2 runs (91 atoms): 228 to 397 s each on 16 vCPUs (AMD EPYC, Intel Xeon)."]}